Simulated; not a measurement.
{"formula": "BiAlO3", "space_group": "P2_1/c", "property": "electric field gradients and quadrupole couplings", "method": {"name": "r²SCAN", "program": "dft", "known_error": "In our tests on 74 crystals, 83 quadrupole couplings of various elements lay typically 10% from the measured ones, and within 25% four times in five, though small ones can be far off."}, "notes": ["The gradients are for atoms at rest. Vzz is the tensor's principal value of largest size. A coupling is the size of eQVzz/h, for the isotope's tabulated quadrupole moment Q (Stone, IAEA, INDC(NDS)-0833, 2021, and for Bi arXiv:2503.19488). A site's number counts its element's sites in the structure's order. The gradients are calculated with harder PAW data than usual, which can change the gradients at elements other than Bi by about a tenth.", "Spin–orbit coupling is left out, which can move the gradients at and beside Bi. In our tests it moved some heavy elements' by next to nothing, and Bi's in Bi₂Se₃ by over half.", "The remaining notes are on the crystal's structure and ground state.", "With spin–orbit coupling a gap in r²SCAN is usually too narrow, so it needn't be nearer the real one than the gap without."], "caution": "Some of these results are doubtful; see the notes after them.", "structure": {"cell": {"a": 7.154, "b": 5.027, "c": 8.712, "beta": 117.71}, "sites": [["Bi", "4e", 0.2103, 0.2235, 0.1193], ["Al", "4e", 0.4057, 0.7399, 0.4871], ["O", "4e", 0.1531, 0.6453, 0.472], ["O", "4e", 0.3348, 0.0708, 0.382], ["O", "4e", 0.4769, 0.5474, 0.3478]], "relaxed_in": "r²SCAN", "starting_structure": "a calculated one from the Alexandria database"}, "values": {"sites": {"Bi": {"Vzz_1e21_V_per_m2": -37.5, "asymmetry": 0.53, "Vzz_axis": "at 62° to its shortest bond (to O)", "isotope": "209Bi", "quadrupole_coupling_size_MHz": 383, "highest_NQR_line_MHz": 62.3}, "Al": {"Vzz_1e21_V_per_m2": 2.31, "asymmetry": 0.33, "isotope": "27Al", "quadrupole_coupling_size_MHz": 8.17, "highest_NQR_line_MHz": 2.4}, "O1": {"Vzz_1e21_V_per_m2": -3.61, "asymmetry": 0.98, "isotope": "17O", "quadrupole_coupling_size_MHz": 2.23, "highest_NQR_line_MHz": 0.593}, "O2": {"Vzz_1e21_V_per_m2": 4.97, "asymmetry": 0.59, "isotope": "17O", "quadrupole_coupling_size_MHz": 3.08, "highest_NQR_line_MHz": 0.871}, "O3": {"Vzz_1e21_V_per_m2": 2.58, "asymmetry": 0.85, "isotope": "17O", "quadrupole_coupling_size_MHz": 1.6, "highest_NQR_line_MHz": 0.433}}}, "ground_state": {"method": "r²SCAN", "program": "dft", "energy_above_hull_meV_per_atom": 103, "magnetic_order": "none"}, "notes_on_the_results": {"notes": ["By Löwdin's projections, Bi's p orbital along the axis of Vzz holds 0.62 electrons, and the two across it 0.50 each on average. These counts move charge from anions to cations, so they compare only between sites with like neighbours, and to about 0.03 electron. In our tests an imbalance of under 0.2 electron followed the gradient poorly.", "Where the asymmetry is near 1, Vzz's sign and axis say little.", "The remaining notes are on the crystal's structure and ground state.", "Another structure of this formula, one built by analogy with a form of BiGaO₃, in space group Pcca, lies 57 meV per atom below the crystal.", "Another structure of this formula, a measured one (COD 4002369) in space group R3c, lies 50 meV per atom below the crystal.", "Without spin–orbit coupling, a wide gap in r²SCAN of an oxide of Bi is typically within about 10% of the measured edge of absorption."]}, "run_times": {"this_property": ["r²SCAN single point with electric field gradients (20 atoms, 144 k-points, 800 eV cutoff): 16 s on 16 vCPUs (Intel Xeon).", "r²SCAN single point (20 atoms, 144 k-points): 10 s on 16 vCPUs (Intel Xeon).", "Together these used 6.9 vCPU-minutes."]}}